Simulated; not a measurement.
{"material": "amorphous InGaZnO₄", "nominal_atomic_percent": {"Ga": 14.29, "In": 14.29, "O": 57.14, "Zn": 14.29}, "how_its_cells_were_made": "The learned potential PET-MAD-S 1.6 cooled 6 melts of about 98 atoms (starting temperature 3200 to 3600 K) at 70 to 230 K/ps, with its pressure corrected to DFT's, to 45% of their starting temperature, and then to 300 K in a few ps. VASP, in r²SCAN+rVV10 without spin, then relaxed each glass's atoms and volume at 0 K. Springs kept the hot anions from pairing. So fast a quench leaves more disorder than a real glass has, and the composition may really crystallise or unmix.", "cell": "Number 1 of 6. One cell's values scatter about the glass's.", "atoms_in_the_cell": {"Ga": 14, "In": 14, "O": 56, "Zn": 14}, "structure": {"method": "A learned potential's quench, last relaxed in r²SCAN+rVV10 by our DFT code.", "cubic_cell_side_angstrom": 10.677, "positions_angstrom": {"Ga": [[6.18, 9.64, 2.27], [5.53, 5.51, 1.73], [2.13, 1.67, 6.3], [10.18, 9.75, 8.06], [8.64, 4.87, 3.38], [10.16, 6.4, 10.17], [2.6, 9.53, 7.64], [3.58, 7.75, 2.24], [7.09, 1.28, 0.41], [5.29, 8.55, 6.91], [1.27, 1.74, 2.63], [3.54, 2.93, 1.24], [6.25, 7.16, 4.39], [5.25, 9.42, 9.84]], "In": [[7.24, 4.25, 6.23], [0.42, 7.5, 2.73], [7.97, 4.11, 0.58], [3.64, 3.81, 4.15], [6.94, 10.16, 5.17], [8.43, 9.16, 0.12], [9.37, 6.92, 5.7], [7.67, 1.4, 8.16], [9.66, 1.89, 5.38], [9.94, 4.27, 7.99], [1.72, 9.98, 0.32], [2.38, 3.65, 9.15], [9.51, 10.24, 2.92], [3.95, 0.14, 3.92]], "O": [[5.92, 0.56, 3.39], [1.23, 9.82, 8.89], [7.39, 5.47, 2.13], [10.48, 8.24, 7.01], [0.17, 5.52, 6.6], [2.02, 10.5, 6.16], [9.05, 7.7, 9.51], [10.23, 5.78, 3.94], [5.12, 6.89, 5.95], [3.89, 5.05, 8.59], [9.83, 0.17, 6.61], [6.51, 0.94, 6.52], [9.26, 4.87, 9.86], [8.26, 5.74, 7.33], [8.15, 3.38, 4.46], [6.1, 5.11, 10.6], [6.28, 3.13, 7.93], [9.45, 3.65, 2.06], [4.03, 6.53, 0.79], [4.51, 4.03, 2.33], [2.01, 8.14, 1.14], [2.76, 5.21, 5.4], [8.4, 0.7, 4.21], [0.78, 2.81, 5.9], [4.83, 9.42, 5.27], [1.55, 3.5, 3.25], [2.32, 7.58, 3.64], [10.1, 8.97, 1.4], [4.39, 9.9, 7.99], [0.52, 2.83, 8.91], [3.06, 1.43, 2.25], [0.23, 6.14, 1.17], [7.66, 6.03, 4.76], [3.69, 10.25, 10.42], [4.31, 9.41, 2.4], [6.34, 8.78, 0.57], [8.77, 2.86, 7.04], [2.79, 7.8, 7.08], [1.12, 6.08, 9.3], [10.08, 8.59, 4.26], [7.21, 8.61, 6.65], [6.66, 2.63, 1.5], [5.72, 7.85, 8.76], [4.11, 2.62, 10.22], [5.26, 3.95, 5.57], [9.1, 10.57, 9.3], [7.84, 10.66, 1.51], [7.09, 8.66, 3.6], [0.42, 0.67, 3.83], [6.21, 0.46, 9.66], [8.34, 2.25, 10.07], [3.22, 2.13, 7.74], [2.14, 4.06, 0.57], [3.54, 1.86, 5.05], [0.62, 1.01, 0.96], [4.99, 6.67, 3.13]], "Zn": [[0.89, 4.61, 4.98], [3.2, 7.21, 5.24], [7.17, 2.09, 3.3], [7.62, 7.34, 8.17], [2.16, 6.24, 0.28], [0.37, 9.73, 5.46], [10.22, 1.7, 10.15], [0.52, 4.26, 1.69], [5.03, 2.2, 6.58], [1.2, 6.87, 7.55], [4.26, 5.24, 6.73], [5.41, 3.82, 9.39], [4.86, 6.42, 9.7], [4.14, 1.0, 9.13]]}}, "density": {"method": "The volume that VASP's r²SCAN+rVV10 gave after the learned potential's quench.", "known_error": "It was 4% from the measured density (root mean square) in 45 oxide glasses and dense films.", "g_per_cm3": 6.0}, "thermal_conductivity": {"method": "Calculated by the harmonic theory of Allen and Feldman, in r²SCAN+rVV10 without spin, by our plane-wave PAW DFT code. That relaxed the cell's atoms again at its volume, to 0.003 eV/Å, and found its force constants by perturbation theory, at 500 eV and Γ. They were interpolated to 4×4×4 wavevectors, with the long-ranged forces of the Born charges. A mode's diffusivity sums its couplings to the others by the heat flux, and we gave that sum's delta function a Gaussian's standard deviation of 1 meV, which is four spacings of the lower half of the modes. The modes have Bose–Einstein statistics, and the structure is frozen at every temperature. Anharmonicity, the long free paths of sound waves, any electrons' heat and a film's interfaces are left out.", "known_error": "It usually reads low, and it failed its check on films. For about 55 bulk oxide glasses at room temperature, it gave a median 0.8 of the measured value, and 0.65 to 1.1 for eight in ten. About a quarter of those were measured as diffusivities, which we multiplied by our own heat capacities. For 19 oxide and nitride films the median was 0.8 too, but that range was 0.5 to 1.6, and it predicted the changes between one laboratory's films no better than assuming none. In–Zn and In–Ga–Zn oxides read 0.45 to 0.75, and no oxide of Hf or Zr could be checked. Other temperatures are nearly unchecked, and the cold values can be much lower still, as Si₃N₄'s was at 100 K.", "at_300_k_w_per_m_k": 0.827, "along_x_y_and_z_at_300_k_w_per_m_k": [0.815, 0.767, 0.898], "by_temperature_w_per_m_k": {"100 K": 0.476, "150 K": 0.62, "200 K": 0.716, "250 K": 0.781, "300 K": 0.827, "400 K": 0.881, "500 K": 0.911, "600 K": 0.929}}, "dielectric_response": {"method": "Perturbation theory in r²SCAN+rVV10 by our DFT code, on a shifted 2×2×2 mesh, with the ions' part from the harmonic modes at Γ. One soft mode can dominate that part in a cell.", "known_error": "These weren't themselves checked against measurements. In 356 oxide cells both constants were a median 2% above those of a method in VASP, whose static constant erred by about 25% against measured oxides. That one was 1.6 to 1.8 times too high for five of nine films with much La or Zr, and only 0.4 to 0.6 of the four highest measured constants, those of Nb₂O₅, SrTa₂O₆, LaLuO₃ and a bismuth borate.", "electronic_dielectric_constant": 4.14, "static_dielectric_constant": 13.8, "mean_born_charges_e": {"Ga": 2.91, "In": 3.23, "O": -2.07, "Zn": 2.13}}, "notes_on_the_results": {"remarks": ["1 of the 6 melts showed Bragg peaks at first, and ended amorphous only when cooled again, faster."]}, "run_times": ["r²SCAN+rVV10 relaxation, perturbation theory with a field and Allen–Feldman sums in our DFT code (98 atoms): 531 s on 16 vCPUs (AMD EPYC)."]}